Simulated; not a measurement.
{"formula": "CsAuH4", "space_group": "C2/c", "property": "effective masses", "method": {"name": "r²SCAN without spin–orbit coupling or phonons, as the bare bands' conductivity masses, averaged over each edge's carriers at 300 K", "program": "The DFT code and BoltzTraP2 26.3.1", "known_error": "In our tests against HSE06 with spin–orbit coupling, r²SCAN's mean masses were 8% off for the electrons of 12 semiconductors and 13% off for the holes of nine, which were mostly too light."}, "notes": ["A carrier's mass is the harmonic mean over directions.", "The distance to the next band is the least at one k-point, among the states within 0.1 eV of the edge.", "Spin–orbit coupling on its heavy atoms can change the masses markedly.", "Coordinates of k are in the reciprocal axes of the conventional cell.", "The remaining notes are on the crystal's structure and ground state.", "The gap in r²SCAN is typically 20 to 30% too narrow, by our tests."], "values": {"electron_mass_mₑ": 0.86, "electron_masses_by_direction_mₑ": {"at 6° from c": 0.63, "at 6° from the normal to the bc plane": 0.99, "along b": 1.1}, "electron_density_of_states_mass_mₑ": 2.3, "effective_density_of_conduction_states_at_300_K_per_cm3": 8.9e+19, "conduction_bottom_at": "near k = (0.45, 0.32, −0.12)", "distance_to_the_next_conduction_band_eV": 0.71, "hole_mass_mₑ": 1.3, "hole_masses_by_direction_mₑ": {"at 8° from the normal to the bc plane": 0.69, "at 8° from c": 2.2, "along b": 2.4}, "hole_density_of_states_mass_mₑ": 1.4, "effective_density_of_valence_states_at_300_K_per_cm3": 4.1e+19, "valence_top_at": "Γ", "distance_to_the_next_valence_band_eV": 0.17}, "structure": {"cell": {"a": 10.352, "b": 5.63, "c": 8.846, "beta": 108.93}, "sites": [["Cs", "4e", 0, 0.213, 0.25], ["Au", "4c", 0.25, 0.25, 0], ["H", "8f", 0.0861, 0.2979, 0.9338], ["H", "8f", 0.2231, 0.0107, 0.0893]], "relaxed_in": "r²SCAN", "starting_structure": "a calculated one, made by putting other elements into a structure from the Materials Project or the Crystallography Open Database and relaxing it with the learned potential PET-OMat"}, "ground_state": {"method": "r²SCAN", "program": "dft", "energy_above_hull_meV_per_atom": 36, "magnetic_order": "none"}, "run_times": {"this_property": ["r²SCAN single point with band energies, 5 runs (12 atoms, 48 k-points): from 6 s (bands at 69 k-points) to 14 s (bands at 320 k-points) on 16 vCPUs (AMD EPYC), summing to 47 s.", "r²SCAN single point with band energies (12 atoms, 48 k-points, bands at 1 k-point): 6 s on 4 vCPUs (Intel Xeon).", "BoltzTraP2, band interpolation and Boltzmann transport (12 atoms, 5 bands, 565 irreducible k-points): 10 s on 4 vCPUs (AMD EPYC).", "Together these used 14 vCPU-minutes."]}}